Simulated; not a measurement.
{"material": "P6₃/mmc Cd(0001) on I4/mmm Mn₃Ga(112)", "family": "joints between two conductors", "design": {"substrate": "Mn3Ga", "film": "Cd", "fit": 1}, "method": "One abrupt interface between two stoichiometric slabs in vacuum, at 0 K, with the film strained to the substrate. Indices are on the axes of each space group's standard setting. Each crystal was relaxed beforehand in r²SCAN+rVV10 in VASP. The learned potential PET-MAD ranked its faces and endings, and with D3 chose the arrangement, and but for magnetic metals and some other magnets set the film's thinning and inner displacements and each slab's far face, which DFT holds as they are. r²SCAN+rVV10 in our DFT code (PAW, 480 eV, dipole correction) relaxed up to 6 Å on each side of the interface, and the same atoms of each slab alone, for up to three pairs of endings. The values are those of the pair with the highest work of separation less the cost of its two cuts, which is the potential's less what the bare slabs gain in DFT.", "check_against_measurements": {"summary": "The works were compared with published values for 30 pairs. The 6 pairs of solid elements, whose values rest on estimated surface energies, were 0.27 J/m² off (root mean square), but the 24 of a metal on a carbide, nitride or boride, mostly measured as liquid drops and then raised by 28% (the median by which the solid metals' calculated surface energies exceed their liquids' measured surface tensions), were 1.3 J/m² too high on average, and their differences hardly beat predicting none (1.15 against 1.26 J/m²). The work functions of 41 faces, nearly all of elements, were 0.31 eV off, and 0.11 eV too low on average. Works between other compounds, and the distance, are unchecked. About a fifth of the library was added after this comparison: most of its magnets, ordered alloys and semimetals, every crystal of over 24 atoms, and those with Pr, Nd or a noble gas.", "properties": {"work of separation": {"bar": "missed, with an error in a change of 1.18 J/m², against a bar of 0.45 and 1.44 for predicting no change", "least_change_taken_as_resolved": "1.45 J/m²"}, "contact potential": {"bar": "missed, with an error in a change of 0.41 eV, against a bar of 0.30 and 0.82 for predicting no change", "least_change_taken_as_resolved": "0.45 eV"}}}, "warnings": ["r²SCAN often makes a magnetic metal's moments too large, as it may Mn₃Ga's.", "Nothing tests how far the two crystals would react in time, or whether this interface could be grown. Other faces, endings or oxygen contents can give very different values."], "substrate": {"formula": "Mn3Ga", "space_group": "I4/mmm", "lattice_lengths_A": [3.802, 3.802, 7.279], "face": "(112)", "cells_in_the_ending": 1, "outer_planes_before_relaxing": "Mn₃Ga, Mn₃Ga at 2.2 Å", "on_the_relaxed_bare_face": "each element's outermost atom lies at a depth of 0.0 Å for Ga and 0.0 Å for Mn", "bare_work_function_eV": 4.65}, "film": {"formula": "Cd", "space_group": "P6_3/mmc", "lattice_lengths_A": [2.981, 2.981, 5.549], "face": "(0001)", "cells_in_the_ending": 1, "outer_planes_before_relaxing": "Cd, Cd at 2.8 Å", "note": "The lattice lengths are the unstrained crystal's, and the bare levels the strained film's.", "bare_work_function_eV": 4.0}, "fit": "6 cells of Cd(0001) on 2 of Mn₃Ga(112), with [1-100] along [1-10], in 48.7 Å² and 78 atoms; the film is strained by +4.2% and +1.2% in the plane and −5.9% along its normal", "values": {"work_of_separation_J_per_m2": 1.71, "shortest_distance_across_A": 2.7, "contact_potential_eV": -0.65}, "standard_errors": {}, "definitions": {"work_of_separation_J_per_m2": "The energy to part the interface into two relaxed slabs, with the film still strained.", "shortest_distance_across_A": "The shortest distance between an atom of the substrate and one of the film.", "contact_potential_eV": "The film's work function less the substrate's, on the bare faces that join."}, "search": ["the learned potential PET-MAD, with D3's dispersion, relaxed 32 placings, and has a work of separation of 2.61 J/m² for this one", "Mn₃Ga ends, before relaxing and in one cell of its face, in Mn₃Ga, Mn₃Ga at 2.2 Å", "Cd ends, before relaxing and in one cell of its face, in Cd, Cd at 2.8 Å", "the potential has no spin, and was given V in place of Mn", "in the search, magnetic Mn₃Ga kept its bulk's structure throughout"], "other_endings": [], "bonding": "shortest distance across 2.70 Å (Cd–Ga, the film's atom first); contacts within 1.17 times their covalent radii and 0.7 Å of both atoms' shortest: Cd–Ga 4.1 per nm² at 2.70–2.71 Å, Cd–Mn 28.8 per nm² at 2.72–3.19 Å", "magnetism": ["bulk Mn₃Ga is ferrimagnetic, with 3.7 µB on Mn (opposed) and 2.9 µB on Mn and 2.0 µB for each formula unit, which came lowest from 10 collinear starts in VASP's r²SCAN before it was relaxed, by 82 meV for each magnetic atom; longer and non-collinear orders weren't tried, and the real crystal's may differ", "in our DFT code's spheres, which differ from VASP's, its magnetic atoms nearest the interface have 3.4 to 3.7 µB on Mn, against 3.8 µB on Mn at the bare face; inside the slab they have 2.9 to 3.6 µB on Mn", "with spins started as in the bulk, the joined cell has 29.6 µB, and its parts 32.1"], "moments_of_the_structures_atoms_bohr_magnetons": [-3.79, 3.75, 3.75, -0.09, -3.58, 2.92, 2.91, -0.09, -3.6, 2.88, 2.87, -0.09, -3.58, 2.86, 2.84, -0.09, -3.65, 2.8, 2.82, -0.09, -3.72, 3.54, 3.52, -0.07, -3.79, 3.75, 3.75, -0.09, -3.58, 2.9, 2.91, -0.09, -3.6, 2.86, 2.87, -0.09, -3.57, 2.81, 2.83, -0.09, -3.62, 2.8, 2.79, -0.09, -3.72, 3.41, 3.44, -0.07, -0.0, -0.0, -0.0, -0.0, -0.0, -0.0, 0.0, -0.0, 0.01, 0.0, 0.0, -0.0, -0.0, -0.0, -0.04, 0.0, -0.0, -0.0, -0.01, -0.02, -0.0, -0.0, -0.0, -0.0, -0.02, 0.0, 0.0, -0.0, 0.0, -0.01], "structure": {"cell_A": [[0.0, 5.378, 0.0], [-9.05, 0.0, 0.0], [0.0, 0.0, 38.4]], "symbols": "Mn Mn Mn Ga Mn Mn Mn Ga Mn Mn Mn Ga Mn Mn Mn Ga Mn Mn Mn Ga Mn Mn Mn Ga Mn Mn Mn Ga Mn Mn Mn Ga Mn Mn Mn Ga Mn Mn Mn Ga Mn Mn Mn Ga Mn Mn Mn Ga Cd Cd Cd Cd Cd Cd Cd Cd Cd Cd Cd Cd Cd Cd Cd Cd Cd Cd Cd Cd Cd Cd Cd Cd Cd Cd Cd Cd Cd Cd", "substrate_atoms": 48, "positions_from_the_learned_potential_A": [[-3.46, 2.69, 7.41], [-1.2, 1.34, 7.41], [-1.2, 4.03, 7.41], [-3.46, 0.0, 7.41], [-1.87, 0.0, 9.57], [-4.13, 4.03, 9.57], [-4.13, 1.34, 9.57], [-1.87, 2.69, 9.57], [-0.27, 2.69, 11.73], [-2.53, 1.34, 11.73], [-2.53, 4.03, 11.73], [-0.27, 0.0, 11.73], [-3.2, 0.0, 13.89], [-0.93, 4.03, 13.89], [-0.93, 1.34, 13.89], [-3.2, 2.69, 13.89], [-1.6, 2.69, 16.06], [-3.86, 1.34, 16.06], [-3.86, 4.03, 16.06], [-1.6, 0.0, 16.06], [-4.53, 0.0, 18.22], [-2.26, 4.03, 18.22], [-2.26, 1.34, 18.22], [-4.53, 2.69, 18.22], [-7.99, 2.69, 7.41], [-5.73, 1.34, 7.41], [-5.73, 4.03, 7.41], [-7.99, 0.0, 7.41], [-6.39, 0.0, 9.57], [-8.65, 4.03, 9.57], [-8.65, 1.34, 9.57], [-6.39, 2.69, 9.57], [-4.79, 2.69, 11.73], [-7.06, 1.34, 11.73], [-7.06, 4.03, 11.73], [-4.79, 0.0, 11.73], [-7.72, 0.0, 13.89], [-5.46, 4.03, 13.89], [-5.46, 1.34, 13.89], [-7.72, 2.69, 13.89], [-6.12, 2.69, 16.06], [-8.39, 1.34, 16.06], [-8.39, 4.03, 16.06], [-6.12, 0.0, 16.06], [0.0, 0.0, 18.22], [-6.79, 4.03, 18.22], [-6.79, 1.34, 18.22], [0.0, 2.69, 18.22], [-0.75, 0.05, 30.99], [-8.29, 0.92, 28.31], [-0.74, 0.05, 25.73], [-8.28, 0.94, 23.18], [-0.84, 0.04, 20.76], [-3.76, 0.05, 30.99], [-2.25, 0.92, 28.31], [-3.76, 0.05, 25.73], [-2.25, 0.92, 23.27], [-3.68, 0.04, 20.76], [-2.26, 2.74, 30.99], [-0.75, 3.61, 28.31], [-2.25, 2.74, 25.73], [-0.73, 3.61, 23.2], [-2.26, 2.71, 20.75], [-6.78, 0.05, 30.99], [-5.27, 0.92, 28.31], [-6.78, 0.05, 25.73], [-5.29, 0.93, 23.18], [-6.78, 0.02, 20.64], [-5.27, 2.74, 30.99], [-3.76, 3.61, 28.31], [-5.27, 2.74, 25.73], [-3.78, 3.6, 23.2], [-5.35, 2.72, 20.7], [-8.29, 2.74, 30.99], [-6.78, 3.61, 28.31], [-8.28, 2.74, 25.73], [-6.78, 3.65, 23.22], [-8.22, 2.74, 20.7]], "relaxed_positions_A": [[-3.46, 2.69, 7.41], [-1.2, 1.34, 7.41], [-1.2, 4.03, 7.41], [-3.46, 0.0, 7.41], [-1.87, 0.0, 9.57], [-4.13, 4.03, 9.57], [-4.13, 1.34, 9.57], [-1.87, 2.69, 9.57], [-0.27, 2.69, 11.73], [-2.53, 1.34, 11.73], [-2.53, 4.03, 11.73], [-0.27, 0.0, 11.73], [-3.19, -0.0, 13.89], [-0.94, 4.03, 13.89], [-0.94, 1.34, 13.89], [-3.21, 2.69, 13.88], [-1.63, 2.68, 16.06], [-3.87, 1.33, 16.03], [-3.87, 4.04, 16.02], [-1.61, -0.0, 16.07], [-4.56, -0.0, 18.22], [-2.25, 4.04, 18.32], [-2.25, 1.33, 18.33], [-4.48, 2.68, 18.11], [-7.99, 2.69, 7.41], [-5.73, 1.34, 7.41], [-5.73, 4.03, 7.41], [-7.99, 0.0, 7.41], [-6.39, 0.0, 9.57], [-8.65, 4.03, 9.57], [-8.65, 1.34, 9.57], [-6.39, 2.69, 9.57], [-4.79, 2.69, 11.73], [-7.06, 1.34, 11.73], [-7.06, 4.03, 11.73], [-4.79, 0.0, 11.73], [-7.73, -0.0, 13.88], [-5.46, 4.03, 13.88], [-5.46, 1.34, 13.88], [-7.73, 2.69, 13.87], [-6.13, 2.69, 16.02], [-8.4, 1.34, 16.01], [-8.4, 4.03, 16.01], [-6.15, -0.0, 16.04], [0.08, -0.01, 18.2], [-6.78, 4.01, 18.26], [-6.77, 1.36, 18.25], [-0.0, 2.68, 18.12], [-0.75, 0.06, 31.06], [-8.29, 0.93, 28.37], [-0.75, 0.06, 25.79], [-8.29, 0.94, 23.22], [-0.81, 0.04, 20.77], [-3.77, 0.06, 31.06], [-2.26, 0.93, 28.37], [-3.77, 0.06, 25.79], [-2.26, 0.93, 23.3], [-3.71, 0.04, 20.8], [-2.26, 2.75, 31.06], [-0.75, 3.62, 28.37], [-2.26, 2.75, 25.79], [-0.74, 3.62, 23.23], [-2.28, 2.71, 20.81], [-6.79, 0.06, 31.06], [-5.28, 0.93, 28.37], [-6.78, 0.06, 25.79], [-5.28, 0.95, 23.22], [-6.78, 0.03, 20.7], [-5.28, 2.75, 31.06], [-3.77, 3.62, 28.37], [-5.27, 2.75, 25.79], [-3.79, 3.62, 23.25], [-5.33, 2.74, 20.68], [-8.3, 2.75, 31.06], [-6.79, 3.62, 28.37], [-8.29, 2.75, 25.79], [-6.78, 3.63, 23.24], [-8.26, 2.74, 20.7]], "largest_force_eV_per_A": 0.069}, "run_times": ["structure search with the learned potential PET-MAD and D3 (78 atoms): 132 s on 16 vCPUs (AMD EPYC).", "r²SCAN+rVV10 relaxation of a slab in our DFT code, 3 runs (30 to 78 atoms): 31 to 1,341 s each on 16 vCPUs (AMD EPYC, Intel Xeon).", "r²SCAN+rVV10 single point of a slab in our DFT code (78 atoms): 478 s on 60 vCPUs (Intel Xeon).", "r²SCAN+rVV10 single point of a slab in our DFT code, 2 runs (30 to 48 atoms): 38 to 99 s each on 16 vCPUs (AMD EPYC, Intel Xeon)."]}